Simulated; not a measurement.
{"formula": "InAlP2", "space_group": "I-42d", "property": "the band gap in LAK, TASK, mTASK or HLE17, semilocal stand-ins for a hybrid", "method": {"name": "a meta-GGA made for gaps, starting from the crystal as relaxed in r²SCAN", "program": "VASP 6.6.1", "settings": {"functional": "mTASK"}, "run_in": "mTASK", "in_general": "Each meta-GGA is self-consistent on the ground state's structure and magnetic order, without spin–orbit coupling. Against measured gaps, our mean signed errors for s–p semiconductors and for insulators over 4.5 eV were: TASK +0.1 and −0.5 eV, mTASK +0.4 and +0.5, LAK −0.2 and −2.4, HLE17 −0.3 and −1.7, and r²SCAN −0.6 and −2.5. All were low for oxides with empty d shells, and TASK averaged −0.7 in oxides and fluorides. VASP gives the levels, and our own scripts find the band edges. Any check in GPAW calls Libxc through a wrapper of our own for LAK and HLE17, and makes some of its PAW files afresh.", "caveats": ["The real crystal is zinc blende with In and Al at random. This is an ordered model of it, of the chalcopyrite type."]}, "structure": {"cell": {"a": 5.691, "c": 11.327}, "sites": [["In", "4a", 0, 0, 0], ["Al", "4b", 0, 0, 0.5], ["P", "8d", 0.2773, 0.25, 0.125]], "relaxed_in": "r²SCAN", "starting_structure": "a calculated one from the Alexandria database"}, "values": {"band_gap_in_mTASK_in_eV": 2.94, "excess_of_the_least_direct_gap_over_the_band_gap_in_mTASK_in_eV": 0}, "notes_on_the_results": {"notes": ["Band gap in mTASK, by VASP, on the structure that r²SCAN gave: 2.94 eV, direct, at Γ.", "Band gap in r²SCAN itself, by our DFT code in the ground state: 2.00 eV, direct, at Γ."]}, "run_times": {"this_calculation": ["VASP, mTASK ground state and band-edge search (8 atoms, 75 k-points): 2.0 min on 16 vCPUs (Intel Xeon)."]}}